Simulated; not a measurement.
{"formula": "Ti3NiAl2N", "space_group": "Fd-3m", "property": "vacancy", "of": {"defect": "Al vacancy", "charge": 0}, "method": {"name": "r²SCAN supercell, relaxed in a fixed cell", "program": "dft", "known_error": "In 25 pure metals the vacancy's energy was 0.3 eV from the measured one on average and up to 1.1 eV off; no alloy or metallic compound was checked, and of magnetic compounds only two oxides, whose O vacancies were 0.3 and 0.9 eV too high."}, "notes": ["It is in a supercell of 56 atoms that repeats every 8.0 Å.", "In the compound the chemical potential of Al is at most its element's, and wherever it is lower, the vacancy costs less by as much."], "caution": "Some of these results are doubtful; see the notes after them.", "structure": {"origin_choice": 2, "cell": {"a": 11.318}, "sites": [["Ti", "48f", 0.4397, 0.125, 0.125], ["Ni", "16c", 0, 0, 0], ["Al", "32e", 0.2074, 0.2074, 0.2074], ["N", "16d", 0.5, 0.5, 0.5]], "relaxed_in": "r²SCAN", "starting_structure": "a measured one from the Crystallography Open Database"}, "values": {"formation_energy_with_its_atom_put_in_its_element_eV": 3.24, "the_same_with_no_atom_moved_eV": 3.37, "element_as": "fcc Al (space group Fm-3m)", "change_of_net_moment_muB": null}, "ground_state": {"method": "r²SCAN", "program": "dft", "energy_above_hull_meV_per_atom": 0, "magnetic_order": "none"}, "notes_on_the_results": {"notes": ["Relaxing moves the nearest atoms: 3 Ni by 0.02 Å inwards; 3 Al by 0.06 Å inwards on average; 3 Ti by 0.04 Å inwards on average.", "A learned potential (PET-OMat) gave DFT its first guess, and found no other low minimum by pushing the atoms around this vacancy.", "It came out with a moment of 0.8 μB, which isn't settled, since r²SCAN gives false moments to some non-magnetic metals."]}, "run_times": {"this_property": ["The learned potential PET-OMat, relaxations of a supercell with a vacancy (55 atoms, 1 defect position): 30 s on 16 vCPUs (AMD EPYC).", "r²SCAN relaxation in a fixed cell, 3 runs (25 k-points, 4 steps): from 31 s (56 atoms) to 68 s (55 atoms, spin-polarised) on 16 vCPUs (AMD EPYC), summing to 2.2 min.", "r²SCAN single point, 5 runs: from 50 s (55 atoms, 25 k-points, spin-polarised) to 5.0 min (55 atoms, 196 k-points, spin-polarised) on 16 vCPUs (AMD EPYC), summing to 9.6 min.", "r²SCAN single point (28 atoms, 50 k-points): 13 s on 4 vCPUs (AMD EPYC).", "Together these used 3.3 vCPU-hours.", "Its runs, timed or not, include those on the perfect crystal, but not any shared ones behind its element's energy."]}}